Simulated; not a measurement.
{"formula": "IrPt", "space_group": "P4/nmm", "property": "orbital make-up of the electronic states", "method": {"name": "r²SCAN, with Löwdin's projections of the states", "program": "our DFT code", "known_error": "In our tests on 61 crystals, our DFT code and VASP agreed within 0.05 eV on a centre and 1 point on a share nine times in ten, but another choice of orbitals often changes a share by 10 to 60% of itself, and typically moves a centre by 0.1 eV, or by 0.3 for an early metal's d and 0.7 for a metal's p."}, "notes": ["Our DFT code projects the states on free atoms' orbitals, made orthogonal by Löwdin's method, and our own script averages over energy, so counts and shares are approximate.", "A shell's centre is the mean energy of the middle 80% of its filled states, over all its element's atoms, and its marks are the means around their 10% and 90% points. Its count includes its share of the bonds, so a formally empty shell has one too.", "Energies are from the Fermi level, and states are counted down to −12 eV. A shell may have gaps between its marks, so its centre is a mean and needn't be a level. Weight in a distant band can pull a mark far out, and the centre too.", "Densities of states are of both spins, and are converged to about 5%, except beside narrow peaks and in dips. Those at the Fermi level are averaged over about 0.1 eV, so beside a steep edge they take in its tail.", "The rest of the states lies in shells that aren't named, such as most elements' outer s, or in no orbital, as between the atoms. Most metals' empty p shells aren't projected on, so their neighbours' counts and shares take in part of that weight.", "These states are calculated without spin–orbit coupling, which would split Ir 5d and Pt 5d."], "values": {"filled_shells": {"Ir 5d": {"electrons_per_atom": 7.8, "centre_eV": -4.0, "lower_mark_eV": -7.0, "upper_mark_eV": -0.9}, "Pt 5d": {"electrons_per_atom": 8.9, "centre_eV": -3.73, "lower_mark_eV": -6.5, "upper_mark_eV": -1.0}}, "states_at_the_fermi_level_per_eV_per_atom": 0.95, "mean_states_per_eV_per_atom_in_ranges_from_the_fermi_level": {"−1.5 to 0 eV": 0.97, "−0.3 to 0 eV": 0.92, "0 to 0.3 eV": 1.3, "0 to 1.5 eV": 0.85}, "shares_at_the_fermi_level_percent": {"Ir 5d": 52, "Pt 5d": 42, "the rest": 6}, "states_at_the_fermi_level_per_eV_per_atom_of_its_element": {"Ir 5d": 1.0, "Pt 5d": 0.79}}, "structure": {"origin_choice": 2, "cell": {"a": 2.744, "c": 7.844}, "sites": [["Ir", "2c", 0.25, 0.25, 0.1151], ["Pt", "2c", 0.25, 0.25, 0.6329]], "relaxed_in": "r²SCAN", "starting_structure": "a calculated one from the Alexandria database"}, "ground_state": {"method": "r²SCAN", "program": "our DFT code", "energy_above_hull_meV_per_atom": 15, "magnetic_order": "none"}, "notes_on_the_results": {"notes": ["Within 1.5 eV of the Fermi level the density of states, per eV and atom and averaged over about 0.1 eV, is highest (1.52) at +0.25 eV. Within 1.5 eV of the Fermi level it is lowest (0.28) at +1.45 eV."]}, "run_times": {"this_property": ["Our DFT code, r²SCAN single point with density of states (4 atoms, 845 k-points, 5,184-point k-mesh for the density of states): 18 s on 4 vCPUs (AMD EPYC)."]}}